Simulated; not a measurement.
{"formula": "La3BeAlS7", "space_group": "P6_3", "property": "surface energy and band edges", "of": {"face": "(1 0 -1 2)", "terminations": ["S (out of LaS), with half a plane of S at 0.31 Å, half a plane of S at 0.47 Å, LaS2 (out of LaBeS3) at 0.89 Å, LaS at 1.10 Å, S at 1.31 Å, La at 1.51 Å and LaAl2 at 2.09 Å beneath it as cut", "Be, with S at 0.10 Å, BeS (out of LaBeS3) at 0.94 Å, S at 1.14 Å, half a plane of S at 1.26 Å, half a plane of S at 1.46 Å, S at 1.71 Å, La (out of LaS) at 1.80 Å and La at 2.11 Å beneath it as cut"]}, "method": {"name": "r²SCAN on a slab", "program": "dft"}, "notes": ["The cut isn't flat, but goes round some atoms.", "The cut breaks 11.6 La–S (2.97 to 3.67 Å), 3.2 Al–S (2.41 to 2.46 Å) and 2.1 Be–S (2.10 Å) bonds per nm², for the two new faces together.", "The slab's two sides differ, so its energy and stress are their means, and any pair of numbers is in the order of the terminations.", "The slab is bare and stoichiometric. A learned potential (PET-OMat) chose its cut.", "The remaining notes are on the crystal's structure and ground state.", "The gap in r²SCAN is typically 20 to 30% too narrow, by our tests."], "caution": "Some of these results are doubtful; see the notes after them.", "structure": {"cell": {"a": 10.198, "c": 5.989}, "sites": [["La", "6c", 0.1411, 0.3916, 0], ["Be", "2b", "1/3", "2/3", 0.4126], ["Al", "2a", 0, 0, 0.2956], ["S", "2b", "1/3", "2/3", 0.7633], ["S", "6c", 0.0785, 0.2153, 0.5527], ["S", "6c", 0.1125, 0.5925, 0.2845]], "relaxed_in": "r²SCAN", "starting_structure": "a calculated one from the Materials Project", "slab": {"atoms": 144, "thickness_A": 17.0, "surface_cell": {"a": 10.2, "b": 18.65, "gamma": 90.0}}}, "values": {"mean_surface_energy_J_per_m2": null, "ionisation_energy_eV": null, "electron_affinity_eV": null}, "ground_state": {"method": "r²SCAN", "program": "dft", "energy_above_hull_meV_per_atom": 66, "magnetic_order": "none"}, "notes_on_the_results": {"notes": ["As cut, the slab has an electric field inside, from a polar cut or from charge that passes between its sides, and it wasn't relaxed. Another termination of this face needn't have one. Such a field tilts a slab's levels, and makes its energy depend on its thickness. So its figures are unreliable, and none is given as a value.", "The remaining notes are on the crystal's structure and ground state.", "The crystal lies 66 meV per atom above another structure of this formula, one from the Materials Project in space group P6_3 too but with its atoms arranged differently."], "on_the_method": {"known_error": "None applies, since it gives no value."}}, "run_times": {"this_property": ["The learned potential PET-OMat, first guess at the structure, which DFT may not use (24 atoms): 8 s on 4 vCPUs (Intel Xeon).", "The learned potential PET-OMat, screening and relaxations of candidate slabs, 6 runs: from 1.7 min (at most 128 atoms, 1 face) to 5.7 min (at most 128 atoms, 13 faces) on 16 vCPUs, summing to 15 min.", "r²SCAN single point, 19 runs: from 10 s (24 atoms, 36 k-points) to 18 min (120 atoms, 30 k-points, cell with vacuum) on 16 vCPUs, summing to 71 min.", "r²SCAN single point (24 atoms, 20 k-points): 38 s on 4 vCPUs (Intel Xeon).", "r²SCAN single point, 3 runs (24 atoms): from 22 s (20 k-points) to 56 s (28 k-points) on 4 vCPUs (Intel Xeon), summing to 1.8 min.", "r²SCAN single point (48 atoms, 8 k-points, cell with vacuum): 18 s on 16 vCPUs (AMD EPYC).", "r²SCAN relaxation in a fixed cell (48 atoms, 6 k-points, cell with vacuum, 5 steps): 1.9 min on 4 vCPUs (Intel Xeon 6975P-C).", "r²SCAN relaxation in a fixed cell (72 atoms, 6 k-points, cell with vacuum, 7 steps): 31 s on 16 vCPUs (AMD EPYC).", "r²SCAN single point with band energies (72 atoms, 8 k-points, bands at 18 k-points, cell with vacuum): 2.4 min on 16 vCPUs (Intel Xeon).", "r²SCAN single point with band energies, 2 runs (24 atoms, bands at 1 k-point): 18 s (36 k-points) and 24 s (16 k-points) on 4 vCPUs.", "HSE06 single point with band energies (24 atoms, 36 k-points, bands at 2 k-points): 28 s on 32 vCPUs (AMD EPYC).", "HSE06 single point (48 atoms, 6 k-points, cell with vacuum): 2.3 min on 16 vCPUs (Intel Xeon).", "Together these used 25 vCPU-hours.", "These runs were for 7 cuts of its faces together."]}}